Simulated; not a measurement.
{"fragment": "CH3C(CH2)CH2", "formula": "C4H7", "face": "β-Mo₂N(001)", "about": "Part of a network of reactions for the thermal atomic layer deposition of Mo2N on itself. The slab was cut from the crystal at rev-vdW-DF2's lattice (a = 4.244, c = 7.987 Å), and is 10.3 Å thick, with its lowest 67% of atoms held and Mo and N outermost. In rev-vdW-DF2 it had the lowest surface energy of 12 endings with the film's own formula, of 8 low-index faces that aren't polar, each in its smallest cell. In rev-vdW-DF2's tests of this slab with Cl, CO and an adatom, a finer k-mesh than the energies' moved an energy of adsorption by up to 0.03 eV (1.3%), a wider cell (where the site was the same) by 0.01 eV (0.4%), and more held layers by 0.01 eV (0.6%), where the percentages are of those energies' mean size. In rev-vdW-DF2 3.5% of the bulk crystal's phonon modes are imaginary, down to 125i cm⁻¹, so it may distort, though this slab didn't. By that functional's static energies this ending would take up more N wherever the film is stable, so a lone fragment here binds to a face that would probably be partly covered. Vibrations are taken on a rigid slab, so by the reduced mass the stretch of a bond to one of its N, other than H's, can be a quarter or more too low. The film is taken to be this form of the crystal, though it may grow in another, or be amorphous.", "method": "Plane-wave PAW DFT. rev-vdW-DF2 made the structures and vibrations, from starts that learned potentials proposed, and r²SCAN+rVV10, optB88-vdW and RPBE are single points on those structures. optB88-vdW is close kin to rev-vdW-DF2, so their agreement shows little, and RPBE has no dispersion, so it binds large fragments too weakly. A star marks what is adsorbed. Each fragment is alone in its cell on a clean face, where a film that grows is crowded and rough. Energies are electronic, with no zero-point energy unless they say so. The slab is Mo72N36, with its lowest 72 atoms held, in a cell of 1.08 nm² by 27.5 Å, with a dipole correction. Its k-mesh is 2×2 shifted for structures and 3×3 shifted for energies, which are extrapolated from a Gaussian smearing of 0.2 eV. Each energy had a search for lower electronic states. rev-vdW-DF2's also tested for a magnet, and the other methods have spin only where it found one. Free molecules and solids were relaxed in rev-vdW-DF2 too, in cells and meshes of their own, and each method has one cutoff for them and the slab. Atoms count as bonded within 1.22 times the sum of their covalent radii plus 0.1 Å, and hollows of different stacking aren't told apart. Wavenumbers are with the slab held still, so by the reduced mass the stretch of a bond to one of its atoms is too low, by up to about half where that atom is much the lighter.", "search": "The learned potential PET-MAD relaxed 112 starts, which were made by docking it at random sites. It then tried 64 changes to the lowest. Another learned potential relaxed 144 more starts. DFT relaxed 5 of the proposed structures.", "known_errors": ["Against 9 binding energies of H, O and small molecules on Ru, Rh and Ir, derived from measurements, the mean absolute error was 0.33 eV (29% of the mean size) in rev-vdW-DF2, 0.49 (43%) in r²SCAN+rVV10, 0.33 (29%) in optB88-vdW and 0.29 (25%) in RPBE. In rev-vdW-DF2, all of them were too strong. RPBE's error is mostly that of NH₃ and two alkanes, which it binds too weakly or not at all. In rev-vdW-DF2, 7 differences between them of over 0.2 eV (0.61 on average) were 25% off, and 100% had the right sign. So rev-vdW-DF2 missed our pass mark (0.2 eV and 25%, with differences under 50% off and 85% right in sign). Trends between faces are barely tested. No measured case had a halogen, a precursor or a large ligand, or was on Mo or a compound.", "A random 75 early fragments were searched again, about three times as hard and from another seed. In rev-vdW-DF2 that found a state over 0.1 eV lower (3% of a mean formation energy) in 6 of them, by at most 0.8 eV. The larger ones among them had had about 50 to 65 starts on PET-MAD, where later ones have 112."], "formation_energy_eV": {"reaction": "4 CH4(g) → CH3C(CH2)CH2* + 4.5 H2(g)", "rev-vdW-DF2": 1.95, "r²SCAN+rVV10": 2.16, "optB88-vdW": 1.89, "RPBE": 3.58, "range": "1.69 eV, 71% of their mean size (0.27 eV without RPBE)", "signs": "agree"}, "in_rev-vdW-DF2": {"bonded": "C to 1 Mo (×3)", "bonds_to_the_slab_Å": {"C1–Mo(s)": [2.29], "C4–Mo(s)": [2.6], "C5–Mo(s)": [2.25]}, "own_bonds_Å": {"C1–C4": 1.42, "C4–C5": 1.46, "C4–C8": 1.51}, "bader_charge_e": -0.55, "bader_charges_e": {"C1": -0.23, "C4": -0.09, "C5": -0.23, "C8": 0.02}, "work_function_eV": {"clean": 4.15, "with_it": 3.86}, "d_band_centre_of_the_bonded_atoms_when_clean_eV": -0.3, "largest_move_of_a_slab_atom_Å": 0.13, "wavenumbers_cm-1": "66 108 166 175 300 315 371 407 421 521 662 714 793 815 904 939 958 989 1018 1268 1317 1336 1368 1412 1424 1441 2790 2883 2915 2974 3005 3042 3082", "poses_and_their_eV_above_it_on_the_structures_mesh": [["C to 1 Mo (×3)", 0.0], ["C to 2 Mo (×2); C to 1 Mo (×2); H to 1 Mo", 0.02], ["C to 2 Mo (×2); C to 1 Mo", 0.2]], "structure_Å": "C1 0.00 0.00 2.09; H2 0.48 0.90 2.49; H3 -1.06 -0.10 2.36; C4 0.79 -1.18 2.02; C5 0.23 -2.53 1.98; H6 -0.80 -2.61 2.34; H7 0.88 -3.30 2.40; C8 2.25 -1.07 2.38; H9 2.34 -1.03 3.48; H10 2.73 -0.13 2.02; H11 2.85 -1.93 2.05; Mo(s) 0.23 0.08 -0.19; Mo(s) 0.22 -2.82 -0.26"}, "run_times": ["a search for a fragment's poses with the learned potential PET-MAD (119 atoms): 440 s on 16 vCPUs (AMD EPYC).", "relaxations with a learned potential, and not DFT (119 atoms): 20 s on one shared H100.", "rev-vdW-DF2 relaxation of a slab, 6 runs (108 to 119 atoms): 56 to 405 s each on 16 vCPUs (AMD EPYC, Intel Xeon).", "rev-vdW-DF2 single point on a slab, with a search for lower electronic states, 4 runs (108 to 119 atoms): 31 to 1,487 s each on 16 vCPUs (AMD EPYC, Intel Xeon).", "r²SCAN+rVV10 single point on a slab, with a search for lower electronic states, 2 runs (108 to 119 atoms): 227 to 305 s each on 16 vCPUs (AMD EPYC, Intel Xeon).", "optB88-vdW single point on a slab, with a search for lower electronic states, 2 runs (108 to 119 atoms): 95 to 411 s each on 16 vCPUs (Intel Xeon).", "RPBE single point on a slab, with a search for lower electronic states, 2 runs (108 to 119 atoms): 58 to 122 s each on 16 vCPUs (AMD EPYC, Intel Xeon).", "rev-vdW-DF2 force constants of an adsorbate by finite differences in the DFT code, 2 runs (119 atoms): 567 to 736 s each on 16 vCPUs (AMD EPYC)."]}